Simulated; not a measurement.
{"material": "amorphous SiO₂/largely crystalline HfO₂ with an oxide layer of 75% Na and 25% Li", "family": "dipole layers between amorphous silica and largely crystalline hafnia", "design": {"dopant": "Li", "codopant": "Na", "share": 75}, "added_cations_1e14_per_cm2": {"Li": 1.81, "Na": 5.44}, "method": "Learned potentials made this structure. NEP89 quenched the two films, and PET-MAD relaxed them, and then, with every mass set to 25 u, melted the middle of the stack at 5000 K, held it at 3200 K for 4.5 ps, cooled it to 1400 K in 9 ps and then to 100 K, and relaxed it. r²SCAN at 500 eV (PAW, Γ point, dipole correction) then relaxed it for up to 12 steps, towards 0.12 eV/Å. Atoms tagged 0 stayed where the potentials put them, and those tagged 2 moved as one body. The undoped stacks' and crystalline oxides' values were calculated beforehand in the DFT code, with the same PAW files. A threshold shift is the vacuum step of a blank, which is the same stack with a layer of HfO₂, less this stack's.", "check_against_measurements": "This method missed its check: for six elements, differences between mean shifts were 0.32 V off, where 0.25 was allowed and predicting no change gives 0.44. That supports a large change's direction, and not its size. The other quantities are unchecked. No measured shift was compared for Li. No measured shift was compared for Na.", "limits": "There is no silicon channel, gate metal or fixed charge, and the layer was put at the interface by hand. The potentials have no explicit long-range electrostatics. PET-MAD's energies favour large dipoles more than r²SCAN's do, so it probably exaggerates differences between layers. The slab's free faces can set its gap. The melt's height is fixed by an assumed volume for each oxide, which the added thickness mostly repeats.", "note": "This is one small glass. Its step scatters from glass to glass by 0.6 to 1.2 V, depending on the layer, so only the mean of many is a prediction. A state's shares are as the DFT code divides it among the atoms, and another division would give other shares.", "zero_of_the_shifts": "The blank only adds HfO₂ to HfO₂, which should shift nothing, yet its vacuum step lies 0.26 ± 0.05 V from that of the stack with no layer, for an unknown cause. So the zero of these shifts is unsure by about that much, and those from the blank were mostly more negative than the measured ones.", "threshold_shift_of_all_cells_V": {"mean": -1.454, "standard_error": 0.088, "cells": 125, "mean_from_the_stack_with_no_layer": -1.189}, "r2SCAN": {"vacuum_step_hafnia_less_silica_eV": 1.412, "slab_gap_eV": 2.429, "highest_filled_state_shares": {"Si": 0.0, "O": 0.9, "Hf": 0.04, "Li": 0.01, "Na": 0.05}, "lowest_empty_state_shares": {"Si": 0.27, "O": 0.65, "Hf": 0.0, "Li": 0.0, "Na": 0.08}, "threshold_shift_V": -3.244, "largest_force_left_eV_per_angstrom": 0.093, "dopants": {"Li": {"effective_coordination_number": 3.08, "oxygen_bond_angstrom": 1.962, "share_of_its_oxygens_on_Si": 0.5, "share_of_its_oxygens_on_Hf": 1.0}, "Na": {"effective_coordination_number": 3.13, "oxygen_bond_angstrom": 2.29, "share_of_its_oxygens_on_Si": 0.71, "share_of_its_oxygens_on_Hf": 0.43}}, "Si_O_Si_bridges": 43, "oxygens_on_one_Si": 10, "O_O_bonds": 0}, "structure_from_the_learned_potentials": {"cell_angstrom": [10.5, 10.5, 28.0], "elements": "Si O O O O Si O Si O O O O O O O O Si O O O O Si Si O Si Si Si Si O O O O O O O O O Si O O O Si Si O O O Si O Si Si Si Si O O Si O O O O O O O Si Si O O Si Si O Si O O Hf O O O Hf O O Hf O Hf Hf Hf O O O Hf Hf Hf O O O O O O O O O O O Hf O Hf Hf O O O Hf Hf O Hf O Hf O O O O O Hf Hf O O O O O Hf O O O O Hf Hf O Hf O O O O O O O Hf Hf O Li Na Na O Na Na O Na O Li Na", "tags": "111110011001101000000000011101110111111111001001100110110110101100000001212111111121211212121212122122221121111111212222212221112212211122221222111111111111", "positions_angstrom": [[2.508, 9.666, 10.827], [5.128, 4.576, 14.528], [7.684, 4.115, 13.848], [1.709, 5.932, 12.432], [4.081, 10.229, 10.574], [8.188, 0.898, 6.831], [1.486, 5.811, 5.182], [3.764, 4.168, 15.32], [10.363, 7.269, 11.151], [5.612, 6.841, 7.179], [10.018, 4.666, 8.442], [7.681, 7.21, 11.317], [10.414, 4.425, 13.711], [2.063, 1.444, 7.802], [8.813, 9.482, 10.372], [3.98, 1.221, 5.854], [5.26, 0.381, 6.424], [0.76, 6.857, 7.498], [5.217, 0.581, 8.025], [10.128, 4.132, 5.935], [8.543, 2.496, 7.158], [6.962, 6.324, 7.977], [1.515, 7.2, 6.091], [6.756, 0.891, 6.019], [4.861, 9.972, 9.133], [1.405, 6.784, 11.103], [0.666, 1.347, 11.521], [8.955, 4.865, 13.164], [9.312, 0.175, 5.857], [2.594, 4.336, 14.163], [6.743, 5.569, 9.456], [1.579, 5.843, 9.776], [3.102, 7.544, 6.305], [9.714, 0.915, 12.134], [1.666, 0.025, 11.893], [2.449, 8.067, 11.14], [6.279, 9.44, 9.731], [9.097, 7.5, 12.13], [1.878, 10.006, 9.433], [0.271, 1.481, 9.883], [6.045, 5.209, 12.038], [6.096, 4.106, 13.316], [1.259, 4.335, 5.896], [4.125, 8.691, 8.44], [9.065, 6.49, 13.399], [7.865, 5.227, 7.112], [2.407, 1.551, 6.172], [5.27, 8.244, 14.129], [6.317, 8.141, 15.302], [0.943, 5.465, 8.319], [9.067, 4.085, 7.191], [7.787, 9.176, 9.152], [6.173, 4.372, 17.142], [0.387, 9.993, 7.721], [8.662, 10.206, 11.874], [2.495, 10.088, 15.379], [1.448, 0.438, 5.476], [1.371, 2.569, 12.152], [5.572, 2.719, 12.773], [7.754, 7.709, 8.41], [3.448, 2.665, 15.785], [8.077, 10.421, 8.176], [7.237, 5.648, 11.02], [1.317, 5.305, 13.918], [0.643, 8.482, 5.539], [5.111, 9.277, 6.1], [0.287, 9.986, 6.098], [4.492, 8.036, 6.983], [2.027, 2.975, 5.438], [0.948, 0.635, 8.723], [1.867, 4.512, 7.399], [1.094, 4.387, 17.154], [8.364, 9.754, 21.279], [8.689, 4.418, 17.176], [4.484, 9.747, 22.765], [0.619, 6.277, 18.795], [10.003, 0.98, 18.65], [9.149, 8.948, 12.82], [5.929, 9.74, 18.91], [1.9, 6.358, 17.206], [8.48, 7.989, 17.317], [4.623, 8.022, 18.621], [0.53, 0.992, 22.376], [2.053, 9.726, 17.245], [7.249, 1.005, 20.996], [8.634, 6.168, 19.133], [3.228, 7.95, 17.132], [5.781, 1.0, 22.39], [7.434, 6.069, 17.379], [3.122, 6.238, 21.285], [5.788, 8.369, 16.87], [1.675, 9.74, 22.804], [6.074, 1.084, 17.009], [4.484, 6.242, 22.767], [3.629, 5.066, 16.686], [1.676, 6.237, 22.804], [3.317, 0.897, 17.526], [6.929, 6.254, 22.818], [1.679, 2.739, 22.803], [3.361, 6.192, 19.064], [4.534, 4.498, 20.802], [0.532, 7.991, 22.381], [4.53, 0.995, 20.804], [0.531, 4.49, 22.38], [2.061, 2.606, 17.518], [8.607, 9.799, 19.127], [4.487, 2.75, 22.759], [3.362, 2.988, 19.044], [7.32, 2.733, 17.619], [9.976, 8.042, 18.675], [0.825, 1.099, 17.0], [4.835, 0.943, 18.752], [1.388, 6.379, 15.092], [10.082, 4.48, 18.68], [9.777, 1.004, 20.792], [8.57, 1.049, 17.172], [9.781, 7.999, 20.797], [4.534, 7.99, 20.807], [9.734, 9.754, 22.75], [5.78, 4.5, 22.392], [8.367, 6.254, 21.285], [3.376, 9.612, 19.169], [7.252, 8.002, 20.999], [6.93, 2.751, 22.812], [6.926, 9.751, 22.809], [5.907, 6.341, 18.713], [4.74, 4.596, 18.634], [0.698, 8.066, 17.005], [2.003, 0.99, 20.988], [9.735, 6.248, 22.758], [7.42, 9.397, 15.324], [8.365, 2.754, 21.281], [3.12, 9.741, 21.287], [0.623, 2.696, 19.005], [7.352, 9.834, 17.424], [0.605, 9.786, 18.846], [9.778, 4.502, 20.796], [2.007, 7.989, 20.995], [7.252, 4.507, 21.001], [2.003, 4.49, 20.99], [8.606, 2.754, 19.172], [9.737, 2.75, 22.752], [5.783, 7.997, 22.394], [3.12, 2.742, 21.282], [5.884, 2.736, 19.027], [3.923, 0.815, 15.771], [6.118, 1.587, 11.056], [3.112, 8.111, 14.639], [7.169, 6.743, 15.457], [5.854, 8.76, 12.097], [1.465, 1.292, 14.391], [7.191, 0.134, 12.19], [3.293, 3.548, 12.142], [8.562, 4.783, 11.524], [8.925, 7.975, 15.369], [6.864, 0.856, 14.278]]}, "structure_after_r2SCAN": {"cell_angstrom": [10.5, 10.5, 28.0], "elements": "Si O O O O Si O Si O O O O O O O O Si O O O O Si Si O Si Si Si Si O O O O O O O O O Si O O O Si Si O O O Si O Si Si Si Si O O Si O O O O O O O Si Si O O Si Si O Si O O Hf O O O Hf O O Hf O Hf Hf Hf O O O Hf Hf Hf O O O O O O O O O O O Hf O Hf Hf O O O Hf Hf O Hf O Hf O O O O O Hf Hf O O O O O Hf O O O O Hf Hf O Hf O O O O O O O Hf Hf O Li Na Na O Na Na O Na O Li Na", "tags": "111110011001101000000000011101110111111111001001100110110110101100000001212111111121211212121212122122221121111111212222212221112212211122221222111111111111", "positions_angstrom": [[2.498, 9.682, 10.816], [4.954, 4.659, 14.417], [7.559, 4.165, 13.812], [1.543, 5.96, 12.375], [4.079, 10.233, 10.565], [8.188, 0.898, 6.831], [1.486, 5.811, 5.182], [3.6, 4.271, 15.25], [10.29, 7.333, 11.052], [5.612, 6.841, 7.179], [10.018, 4.666, 8.442], [7.621, 7.216, 11.256], [10.296, 4.396, 13.668], [2.063, 1.444, 7.802], [8.792, 9.505, 10.374], [3.98, 1.221, 5.854], [5.26, 0.381, 6.424], [0.76, 6.857, 7.498], [5.217, 0.581, 8.025], [10.128, 4.132, 5.935], [8.543, 2.496, 7.158], [6.962, 6.324, 7.977], [1.515, 7.2, 6.091], [6.756, 0.891, 6.019], [4.861, 9.972, 9.133], [1.329, 6.825, 11.065], [0.616, 1.356, 11.499], [8.852, 4.862, 13.126], [9.312, 0.175, 5.857], [2.448, 4.417, 14.086], [6.698, 5.561, 9.42], [1.57, 5.871, 9.752], [3.102, 7.544, 6.305], [9.685, 0.906, 12.134], [1.633, 0.054, 11.841], [2.397, 8.084, 11.094], [6.271, 9.426, 9.708], [9.038, 7.515, 12.071], [1.915, 10.032, 9.4], [0.22, 1.464, 9.852], [5.949, 5.229, 11.968], [5.979, 4.161, 13.278], [1.259, 4.335, 5.896], [4.125, 8.691, 8.44], [9.011, 6.484, 13.311], [7.865, 5.227, 7.112], [2.407, 1.551, 6.172], [4.989, 8.27, 13.972], [6.056, 8.191, 15.131], [0.943, 5.465, 8.319], [9.067, 4.085, 7.191], [7.785, 9.175, 9.16], [5.882, 4.484, 16.981], [0.387, 9.993, 7.721], [8.603, 10.226, 11.887], [2.239, 10.205, 15.248], [1.448, 0.438, 5.476], [1.281, 2.618, 12.081], [5.493, 2.745, 12.756], [7.754, 7.709, 8.41], [3.274, 2.781, 15.716], [8.077, 10.421, 8.176], [7.168, 5.652, 10.994], [1.158, 5.348, 13.86], [0.643, 8.482, 5.539], [5.111, 9.277, 6.1], [0.287, 9.986, 6.098], [4.492, 8.036, 6.983], [2.027, 2.975, 5.438], [0.948, 0.635, 8.723], [1.867, 4.512, 7.399], [0.824, 4.502, 17.006], [8.05, 9.865, 21.102], [8.398, 4.539, 16.997], [4.169, 9.858, 22.588], [0.315, 6.385, 18.655], [9.687, 1.094, 18.469], [9.058, 8.943, 12.805], [5.616, 9.84, 18.712], [1.632, 6.467, 17.108], [8.2, 8.102, 17.139], [4.332, 8.12, 18.462], [0.215, 1.103, 22.199], [1.766, 9.82, 17.111], [6.934, 1.116, 20.819], [8.33, 6.279, 18.943], [2.959, 8.059, 16.956], [5.466, 1.111, 22.212], [7.132, 6.187, 17.22], [2.807, 6.349, 21.108], [5.54, 8.376, 16.704], [1.36, 9.851, 22.626], [5.754, 1.175, 16.815], [4.169, 6.352, 22.59], [3.395, 5.214, 16.561], [1.361, 6.348, 22.626], [2.986, 1.012, 17.403], [6.614, 6.364, 22.64], [1.364, 2.85, 22.626], [3.049, 6.303, 18.892], [4.219, 4.608, 20.624], [0.217, 8.102, 22.203], [4.215, 1.106, 20.627], [0.216, 4.601, 22.202], [1.755, 2.715, 17.393], [8.295, 9.916, 18.937], [4.172, 2.86, 22.581], [3.072, 3.1, 18.887], [7.02, 2.84, 17.44], [9.68, 8.152, 18.512], [0.511, 1.226, 16.812], [4.533, 1.057, 18.583], [1.173, 6.466, 14.979], [9.781, 4.595, 18.513], [9.462, 1.115, 20.615], [8.256, 1.148, 16.973], [9.466, 8.11, 20.619], [4.219, 8.101, 20.63], [9.419, 9.865, 22.573], [5.466, 4.611, 22.214], [8.052, 6.364, 21.108], [3.066, 9.701, 18.982], [6.937, 8.113, 20.822], [6.615, 2.862, 22.634], [6.612, 9.862, 22.631], [5.61, 6.44, 18.57], [4.458, 4.706, 18.489], [0.418, 8.16, 16.856], [1.688, 1.101, 20.811], [9.42, 6.359, 22.581], [7.12, 9.475, 15.141], [8.05, 2.865, 21.103], [2.805, 9.852, 21.109], [0.323, 2.798, 18.848], [7.047, 9.93, 17.25], [0.299, 9.911, 18.673], [9.464, 4.613, 20.618], [1.692, 8.1, 20.818], [6.937, 4.618, 20.824], [1.688, 4.6, 20.813], [8.307, 2.861, 18.977], [9.422, 2.861, 22.575], [5.468, 8.108, 22.217], [2.805, 2.853, 21.104], [5.597, 2.833, 18.847], [3.635, 0.939, 15.664], [6.072, 1.649, 11.039], [2.858, 8.21, 14.555], [6.957, 6.821, 15.239], [5.799, 8.79, 12.059], [1.022, 1.405, 14.464], [7.129, 0.171, 12.143], [3.26, 3.444, 12.242], [8.471, 4.763, 11.479], [8.646, 8.097, 15.254], [6.531, 0.956, 14.219]]}, "run_times": ["melt and quench of 2 cells with the learned potential PET-MAD, 64 runs (156 atoms): 2,071 to 7,393 s each on 4 vCPUs (AMD EPYC, Intel Xeon).", "r²SCAN relaxation, 126 runs (156 atoms): 105 to 1,042 s each on 16 vCPUs (AMD EPYC, Intel Xeon).", "HSE06 single point, 4 runs (156 atoms): 309 to 415 s each on 16 vCPUs (AMD EPYC)."]}